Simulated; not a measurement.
{"film": "organosilicate glass (SiCOH) with one methyl group to three Si", "guest": "Y", "charge": "+1", "method": "Plane-wave PAW DFT in our DFT code, at Γ, in fixed periodic cells with one added atom of the guest. Many starts were proposed by a learned potential, and r²SCAN found every structure here, with a cutoff of 330 eV, coarse grids and a held total spin. Energies are single points at those structures, with a free spin and the program's search for lower electronic states, in r²SCAN, r²SCAN+rVV10 and PBEsol at 570 eV, and in HSE06 and DD-PBE0 at 510 eV. (The cutoffs are smooth, and the program's warnings quote their upper ends, 10% higher.) Another method may prefer another site, spin or path than r²SCAN's. DD-PBE0 is PBE0 with 1/ε∞ of exact exchange, here 0.48. A full shell with a wide gap was tested for a magnetic state only in r²SCAN. There is no spin–orbit coupling, and no thermal or zero-point term. A cell's highest filled and lowest empty Kohn–Sham levels are given where they lie at the guest, shifted for its images, which can put them outside the gap.", "cells": "The film is modelled by 5 periodic cells, with no surface, which were chosen from 12 for a low energy and a wide gap. Each was built from chosen groups, with no dangling bond, by Wooten, Winer and Weaire's bond switching on our own rough springs, at a chosen 1.72 g/cm³, so its chemistry is assumed, and a deposited film has more defects. The learned potential PET-MAD-S 1.6 then relaxed each, with or without a brief anneal, and kept whichever of 60 or more local disturbances lowered it, and r²SCAN+rVV10 relaxed it to zero stress. This record uses 3 of them.", "check_against_measurements": "This film and charge haven't been checked. In the method's main check, which it missed, singly charged ions' barriers in SiO₂ and As₂Se₃ were about a quarter too low. Six looser comparisons were from 56% too low to 31% too high, and four disputed or doubtful measurements were missed by factors of 2 to 9.", "known_errors": "Cells' barriers scatter by a median 21% of their mean. A missed chain leaves a barrier too high, and a missed site too low. Searched twice as hard from another seed, 11 barriers under 2.8 eV moved by a mean of 7% (37% at worst). Higher ones are usually too high: 11 moved by a mean of 12% (39% at worst), mostly downwards. The RPA, at r²SCAN's structures, differed from 113 full shells' barriers by a mean of 4%, and VASP's r²SCAN from 14 barriers by 1%. In cells four times as large, 9 barriers at charge +1 moved by a mean of 1.4%, and 3 other saddles weren't found again. Real films have rarer and deeper traps, and other defects, than a few small cells do.", "film_alone": {"atoms_in_a_cell": {"Si": 30, "C": 10, "O": 55, "H": 30}, "density_g_per_cm3": 1.79, "r²SCAN_permittivity_at_Γ_as_a_median_of_three_cells": {"static": 3.27, "optical": 2.07}, "gap_at_Γ_eV": {"r²SCAN": 6.36, "r²SCAN+rVV10": 6.22, "PBEsol": 5.68, "HSE06": 7.25, "DD-PBE0": 10.12}}, "definitions": "A cell's barrier is the highest top on the lowest chain of hops found that takes the guest from its lowest site to a site at least 10 Å away, and counts from the lowest site. The search, in r²SCAN, pulled the guest from the low sites in many directions, ran elastic bands between some of them, converged the saddles that mattered, and relaxed to both sides of each. The other methods were run only at the first site and r²SCAN's one or two highest tops, so they can miss their own highest. It's that atom's own barrier, with no field and no other defect. The charge is the whole cell's, and the barrier has no correction for its images. The film's strain energy is that of its atoms as they stand, with the guest taken away, over the untouched film. Its lasting change compares the last site with the first, each emptied and relaxed. Two of the film's atoms count as bonded up to 0.33 Å over their covalent radii's sum, unless both are Si, Ge, B or P and they share two or more N, O or C neighbours. A bond is listed as broken or made only if their distance also changes by over 0.5 Å, and a metal's contacts with metals, Si or Ge aren't listed.", "this_charge's_mean_energy_over_the_stablest_at_mid-gap_eV": {"r²SCAN": 0.0, "HSE06": 0.0}, "mean_barrier_eV": {"r²SCAN": 3.54, "r²SCAN+rVV10": 3.5, "PBEsol": 3.27, "HSE06": 3.64, "DD-PBE0": 3.8}, "methods_spread_percent_of_r²SCAN's": 15, "methods_agree_on_the_cells'_order": false, "rates": {"about": "log₁₀ of the rate a second of such a move, from each method's mean barrier, with an assumed prefactor of 10¹³ a second, no field, and the film and the charge unchanged. An error of 0.2 eV is 1.5 powers of ten at 400 °C.", "100 °C": {"r²SCAN": -34.8, "r²SCAN+rVV10": -34.3, "PBEsol": -31.2, "HSE06": -36.2, "DD-PBE0": -38.3, "r²SCAN's_slowest_and_fastest_cells": [-38.1, -32.9]}, "400 °C": {"r²SCAN": -13.5, "r²SCAN+rVV10": -13.2, "PBEsol": -11.5, "HSE06": -14.3, "DD-PBE0": -15.5, "r²SCAN's_slowest_and_fastest_cells": [-15.3, -12.4]}}, "by_cell": {"cell 1": {"search": "4 paths that a learned potential proposed, 392 pulls (55 of them drawing together atoms of the film that had lost a bond) and 11 bands met 232 sites and 36 converged saddles, in 22,714 force calls, of which the last 7,560 gained little or nothing.", "barrier_eV": {"r²SCAN": 3.78, "r²SCAN+rVV10": 3.72, "PBEsol": 3.5, "HSE06": 3.88, "DD-PBE0": 3.91, "r²SCAN in VASP 6.6.1": 3.87}, "r²SCAN": {"lowest_site": {"film's_bonds_changed": {"broken": {"Si–O": 1}}, "neighbours_Å": "O 2.05, O 2.43, O 2.58, O 2.59, O 2.64, O 2.66, O 2.73", "guest's_Bader_charge_e": 2.17, "cell's_moment_μB": 0, "highest_filled_level": {"over_the_film's_valence_edge_eV": 1.96, "share_on_the_guest": 0.15}, "film's_strain_energy_eV": 7.26, "atoms_within_3.6_Å_of_the_guest_xyz": "O 1.23 1.55 0.54; O 1.72 -1.63 -0.55; O -1.21 1.87 -1.29; O 0.05 0.23 -2.58; O -2.19 -1.19 -0.88; O -1.90 -0.97 1.59; O -1.58 1.90 1.17; Si 1.62 -1.88 1.22; O -0.65 0.64 3.21; Si -0.55 1.78 -2.78; Si -1.90 2.79 -0.15; Si -3.09 -1.29 0.51; Si 1.63 2.81 1.47; Si -0.97 2.15 2.69"}, "highest_top": {"distance_from_the_lowest_site_Å": 4.4, "film's_bonds_changed_since_then": {"made": {"Si–O": 1}}, "guest's_Bader_charge_e": 1.39, "cell's_moment_μB": 0.0, "guest's_Hirshfeld_moment_μB": 0.04, "highest_filled_level": {"over_the_film's_valence_edge_eV": 3.7, "share_on_the_guest": 0.47}, "lowest_empty_level": {"over_the_film's_valence_edge_eV": 4.92, "share_on_the_guest": 0.49}, "film's_strain_energy_eV": 1.92}, "hops": [{"top_eV": 3.78, "next_site_eV": 2.61, "neighbours_there_Å": "H 2.21, O 2.36, H 2.39, O 2.40, O 2.46", "guest_moves_Å": 5.7, "film's_largest_move_Å": 2.8, "lesser_sites_passed": 3}, {"top_eV": 3.01, "next_site_eV": 1.36, "neighbours_there_Å": "O 2.01, O 2.43, O 2.56, H 2.63, O 2.63, Si 2.84", "guest_moves_Å": 2.6, "film's_largest_move_Å": 2.6, "lesser_sites_passed": 3}, {"top_eV": 3.34, "neighbours_at_the_top_Å": "O 2.41, O 2.47, Si 2.50, O 2.51, O 2.53", "next_site_eV": 0.87, "neighbours_there_Å": "O 2.03, O 2.23, O 2.40, O 2.66, O 2.81", "guest_moves_Å": 1.9, "film's_largest_move_Å": 3.4, "lesser_sites_passed": 1}, {"top_eV": 1.36, "neighbours_at_the_top_Å": "O 2.01, O 2.10, O 2.40, O 2.47, Si 2.86", "next_site_eV": 0.79, "neighbours_there_Å": "O 2.02, O 2.41, O 2.43, O 2.47, O 2.81", "guest_moves_Å": 0.9, "film's_largest_move_Å": 4.1, "lesser_sites_passed": 1}, {"top_eV": 1.46, "neighbours_at_the_top_Å": "O 1.98, O 2.24, O 2.26, O 2.36, O 3.03", "next_site_eV": 1.21, "neighbours_there_Å": "O 1.99, O 2.22, O 2.25, O 2.38, O 2.39", "guest_moves_Å": 1.2, "film's_largest_move_Å": 3.3}, {"top_eV": 2.6, "top_is": "the highest point of a pull or a band, as no saddle converged", "neighbours_at_the_top_Å": "O 2.10, O 2.24, O 2.33, O 2.36, O 2.36, H 2.37, O 2.78", "next_site_eV": 2.42, "guest_moves_Å": 3.0, "film's_largest_move_Å": 2.3}], "film's_bonds_changed_at_the_end": {"broken": {"Si–O": 1}, "made": {"Si–O": 1}}, "lasting_change_in_the_film_eV": 0.0}}, "cell 2": {"search": "11 paths that a learned potential proposed, 383 pulls (57 of them drawing together atoms of the film that had lost a bond) and 11 bands met 245 sites and 58 converged saddles, in 20,157 force calls, of which the last 7,263 gained little or nothing.", "barrier_eV": {"r²SCAN": 3.43, "r²SCAN+rVV10": 3.45, "PBEsol": 3.15, "HSE06": 3.48, "DD-PBE0": 3.76}, "r²SCAN": {"lowest_site": {"film's_bonds_changed": {"broken": {"Si–O": 1}}, "neighbours_Å": "O 2.01, O 2.25, O 2.25, O 2.46, O 2.51, O 2.62", "guest's_Bader_charge_e": 2.29, "cell's_moment_μB": 0, "highest_filled_level": {"over_the_film's_valence_edge_eV": 1.27, "share_on_the_guest": 0.01}, "lowest_empty_level": {"over_the_film's_valence_edge_eV": 5.03, "share_on_the_guest": 0.42}, "film's_strain_energy_eV": 8.96}, "highest_top": {"distance_from_the_lowest_site_Å": 6.5, "film's_bonds_changed_since_then": {"broken": {"Si–O": 2}, "made": {"Si–Si": 1, "Si–O": 1}}, "neighbours_Å": "O 1.83, O 2.32, O 2.36, O 2.47, O 2.78", "guest's_Bader_charge_e": 2.04, "cell's_moment_μB": 0, "highest_filled_level": {"over_the_film's_valence_edge_eV": 1.05, "share_on_the_guest": 0.16}, "film's_strain_energy_eV": 9.8}, "hops": [{"top_eV": 2.72, "neighbours_at_the_top_Å": "O 2.01, O 2.16, O 2.41, O 2.41, O 2.52, O 2.56", "next_site_eV": 2.5, "neighbours_there_Å": "O 1.96, O 2.30, O 2.39, O 2.45, O 2.53, O 2.56", "guest_moves_Å": 0.4, "film's_largest_move_Å": 1.5}, {"top_eV": 2.8, "next_site_eV": 2.58, "neighbours_there_Å": "O 1.91, O 2.32, O 2.40, O 2.65, O 2.66, O 2.96", "guest_moves_Å": 1.7, "film's_largest_move_Å": 0.8}, {"top_eV": 2.79, "neighbours_at_the_top_Å": "O 1.90, O 2.35, O 2.39, O 2.67, O 2.67, O 2.82, O 3.10", "next_site_eV": 2.49, "neighbours_there_Å": "O 1.92, O 2.37, O 2.40, O 2.59, O 2.65, O 2.73, O 3.00", "guest_moves_Å": 0.4, "film's_largest_move_Å": 0.8}, {"top_eV": 2.97, "neighbours_at_the_top_Å": "O 1.86, O 2.40, O 2.44, O 2.47, O 2.90", "next_site_eV": 2.31, "neighbours_there_Å": "O 1.83, O 2.42, O 2.43, O 2.60, O 2.65, O 2.75", "guest_moves_Å": 2.0, "film's_largest_move_Å": 3.1}, {"top_eV": 3.43, "neighbours_at_the_top_Å": "O 1.83, O 2.32, O 2.36, O 2.47, O 2.78", "next_site_eV": 2.69, "neighbours_there_Å": "O 1.82, O 2.50, O 2.55, O 2.57, O 2.58, O 2.65, O 2.67, O 3.15", "guest_moves_Å": 4.2, "film's_largest_move_Å": 6.4, "lesser_sites_passed": 1}, {"top_eV": 3.36, "neighbours_at_the_top_Å": "O 1.90, O 2.30, O 2.61, O 2.67", "next_site_eV": 2.99, "neighbours_there_Å": "O 1.91, O 2.32, O 2.40, H 2.58, O 2.62, H 2.75", "guest_moves_Å": 4.2, "film's_largest_move_Å": 3.6, "lesser_sites_passed": 3}], "film's_bonds_changed_at_the_end": {"broken": {"Si–O": 1}, "made": {"Si–Si": 1, "Si–O": 1}}, "lasting_change_in_the_film_eV": 0.0}}, "cell 3": {"search": "8 paths that a learned potential proposed, 438 pulls (69 of them drawing together atoms of the film that had lost a bond) and 20 bands met 250 sites and 46 converged saddles, in 23,690 force calls, of which the last 7,500 gained little or nothing.", "barrier_eV": {"r²SCAN": 3.4, "r²SCAN+rVV10": 3.34, "PBEsol": 3.14, "HSE06": 3.56, "DD-PBE0": 3.73}, "r²SCAN": {"lowest_site": {"film's_bonds_changed": {"broken": {"Si–O": 3}, "made": {"Si–Si": 1, "Si–O": 1}}, "neighbours_Å": "O 2.11, O 2.15, O 2.40, O 2.47, O 2.53, O 2.57, O 2.65, O 3.07", "guest's_Bader_charge_e": 2.29, "cell's_moment_μB": 0, "film's_strain_energy_eV": 9.99, "atoms_within_3.6_Å_of_the_guest_xyz": "O 1.99 -0.05 0.68; O -1.41 -1.12 -1.18; O -1.33 2.00 -0.18; O -1.62 -0.86 1.65; O 1.22 -0.60 -2.13; O 0.63 -2.01 1.47; O 0.13 1.59 -2.11; Si 2.22 -1.46 1.41; O -0.33 2.23 2.08; Si 0.13 0.26 -3.09; Si -0.91 -2.36 1.92; Si -1.03 2.66 -1.66; Si -1.75 2.50 1.34; Si -1.80 -0.95 -2.72"}, "highest_top": {"distance_from_the_lowest_site_Å": 9.4, "film's_bonds_changed_since_then": {"broken": {"Si–Si": 1, "Si–O": 2}, "made": {"Si–O": 3, "Si–Si": 1}}, "neighbours_Å": "O 1.92, O 2.29, H 2.58, H 2.63, O 2.64, O 2.67, H 2.78, O 2.93, O 2.99", "cell's_moment_μB": 0, "lowest_empty_level": {"over_the_film's_valence_edge_eV": 4.08, "share_on_the_guest": 0.56}, "film's_strain_energy_eV": 9.8, "atoms_within_3.6_Å_of_the_guest_xyz": "O -1.51 0.12 -1.18; O -1.20 -1.68 1.00; H 1.38 -1.16 -1.84; H -0.84 2.49 -0.06; O 2.49 0.48 0.73; O -0.62 -2.23 -1.35; H -0.37 2.19 1.67; O 1.88 1.91 -1.20; O -2.59 0.43 1.45; Si -0.75 -3.00 0.07; Si 2.91 0.69 -0.87; C -0.53 2.94 0.89; C 2.42 -0.82 -1.81; Si -1.79 -1.23 -2.28; O 0.08 1.40 -2.99; Si -2.62 -1.19 1.69; O 0.71 -3.35 0.68; H 0.40 3.48 0.74"}, "hops": [{"guest_moves_Å": 2.0, "film's_largest_move_Å": 2.3, "lesser_sites_passed": 1}, {"neighbours_at_the_top_Å": "O 2.06, O 2.10, O 2.38, O 2.42, O 2.54, O 2.55", "neighbours_there_Å": "O 2.03, O 2.36, O 2.38, O 2.38, O 2.40, O 2.40, O 2.50", "guest_moves_Å": 1.5, "film's_largest_move_Å": 1.5}, {"neighbours_at_the_top_Å": "O 2.02, O 2.30, O 2.33, O 2.38, O 2.39", "neighbours_there_Å": "O 2.09, O 2.10, O 2.38, O 2.39, O 2.41, O 2.54", "guest_moves_Å": 2.9, "film's_largest_move_Å": 1.9, "lesser_sites_passed": 1}, {"neighbours_at_the_top_Å": "O 1.94, O 2.24, O 2.44, O 2.48, O 2.77, O 2.78, H 2.79, O 2.96", "neighbours_there_Å": "O 2.02, O 2.23, O 2.26, O 2.44, O 2.64, O 2.81", "guest_moves_Å": 4.3, "film's_largest_move_Å": 2.7, "lesser_sites_passed": 7}, {"top_is": "the highest point of a pull or a band, as no saddle converged", "neighbours_at_the_top_Å": "O 2.00, O 2.31, O 2.52, O 2.56, O 2.73, O 3.08", "guest_moves_Å": 1.7, "film's_largest_move_Å": 1.8, "lesser_sites_passed": 1}, {"top_is": "the highest point of a pull or a band, as no saddle converged", "neighbours_at_the_top_Å": "O 1.92, O 2.29, H 2.58, H 2.63, O 2.64, O 2.67, H 2.78, O 2.93, O 2.99", "neighbours_there_Å": "O 1.83, O 2.40, O 2.44, H 2.50, H 2.56, O 2.58", "guest_moves_Å": 4.7, "film's_largest_move_Å": 2.4, "lesser_sites_passed": 3}], "film's_bonds_changed_at_the_end": {"broken": {"Si–Si": 1, "Si–O": 3}, "made": {"Si–O": 3, "Si–Si": 1}}, "lasting_change_in_the_film_eV": 0.0}}}, "doubts": ["Some of these results are doubtful; see the notes after them."], "notes_on_the_results": {"doubts": ["In cell 2 the guest leaves the film damaged, so a lower way probably exists, which may be a collective one.", "The highest top in cell 3 is the highest point of a pull or a band, as no saddle converged, so it's rough."]}, "run_times": ["further relaxations at one charge, in r²SCAN at the searches' cutoff, in our DFT code, 3 runs (126 atoms): 1,267 to 3,974 s each on 8 vCPUs (AMD EPYC, Intel Xeon).", "a stretch of the search for hops, in r²SCAN at the searches' cutoff, in our DFT code, 14 runs (126 atoms): 3,166 to 8,329 s each on 16 vCPUs (AMD EPYC, AMD EPYC 9755, Intel Xeon, Intel Xeon 6975P-C).", "searches for saddles and their ends with a learned potential, and not DFT, 6 runs (126 atoms): 369 to 914 s each on one shared H100.", "saddles from proposed paths, in r²SCAN at the searches' cutoff, in our DFT code, 3 runs (126 atoms): 3,034 to 12,525 s each on 8 vCPUs (AMD EPYC, Intel Xeon).", "single points in r²SCAN, with the search for lower states, in our DFT code, 10 runs (125 to 126 atoms): 47 to 1,023 s each on 8 vCPUs (AMD EPYC 9755, Intel Xeon 6975P-C).", "single points in r²SCAN, then r²SCAN+rVV10, then PBEsol, with the search for lower states, in our DFT code, 7 runs (126 atoms): 164 to 758 s each on 8 vCPUs (AMD EPYC 9755, Intel Xeon 6975P-C).", "single points in HSE06, then DD-PBE0, with the search for lower states, in our DFT code, 7 runs (126 atoms): 29 to 64 s each on one H100.", "relaxations of the film with the guest taken out, in r²SCAN at the searches' cutoff, in our DFT code, 3 runs (125 atoms): 321 to 443 s each on 4 vCPUs (AMD EPYC 9755).", "a stretch of the search for hops, in r²SCAN at the searches' cutoff, in our DFT code (126 atoms): 228 s on one H100."]}